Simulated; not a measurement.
{"formula": "CaLa2Sb2", "space_group": "P4/mbm", "property": "electric field gradients and quadrupole couplings", "method": {"name": "r²SCAN+rVV10", "program": "dft", "known_error": "In our tests on 74 crystals, 83 quadrupole couplings of various elements lay typically 10% from the measured ones, and within 25% four times in five, though small ones can be far off."}, "notes": ["The gradients are for atoms at rest. Vzz is the tensor's principal value of largest size. A coupling is the size of eQVzz/h, for the isotope's tabulated quadrupole moment Q (Stone, IAEA, INDC(NDS)-0833, 2021).", "Spin–orbit coupling is left out, which can move the gradients at and beside Sb. In our tests it moved some heavy elements' by next to nothing, and Bi's in Bi₂Se₃ by over half."], "caution": "Some of these results are doubtful; see the notes after them.", "structure": {"cell": {"a": 8.539, "c": 4.414}, "sites": [["Ca", "2a", 0, 0, 0], ["La", "4h", 0.1521, 0.6521, 0.5], ["Sb", "4g", 0.3471, 0.8471, 0]], "relaxed_in": "r²SCAN+rVV10", "starting_structure": "a calculated one from the Alexandria database"}, "values": {"sites": {"Ca": {"Vzz_1e21_V_per_m2": -0.54, "asymmetry": 0.0, "isotope": "43Ca", "quadrupole_coupling_size_MHz": 0.533, "highest_NQR_line_MHz": 0.114}, "La": {"Vzz_1e21_V_per_m2": -8.55, "asymmetry": 0.37, "isotope": "139La", "quadrupole_coupling_size_MHz": 42.6, "highest_NQR_line_MHz": 9.0}, "Sb": {"Vzz_1e21_V_per_m2": 1.57, "asymmetry": 0.48, "Vzz_axis": "at right angles to c", "isotope": "121Sb", "quadrupole_coupling_size_MHz": 20.6, "highest_NQR_line_MHz": 5.94}}}, "ground_state": {"method": "r²SCAN+rVV10", "program": "dft", "energy_above_hull_meV_per_atom": 0, "magnetic_order": "none"}, "notes_on_the_results": {"notes": ["By Löwdin's projections, Sb's p orbital along the axis of Vzz holds 1.34 electrons, and the two across it 1.28 each on average. These counts move charge from anions to cations, so they compare only between sites with like neighbours, and to about 0.03 electron. In our tests an imbalance of under 0.2 electron followed the gradient poorly.", "At Ca and La, a coarser mesh of k-points may change the gradient by up to a quarter, or by 0.04 × 10²¹ V/m² where it is small."]}, "run_times": {"this_property": ["r²SCAN+rVV10 single point with electric field gradients, 2 runs (10 atoms): 15 s (576 k-points) and 22 s (1,200 k-points) on 16 vCPUs (AMD EPYC).", "r²SCAN+rVV10 single point (10 atoms, 256 k-points): 42 s on 4 vCPUs (AMD EPYC).", "Together these used 13 vCPU-minutes."]}}